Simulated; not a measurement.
{"step": "SiH3Cl* → SiH3* + Cl*", "covered_by": "PF3*, 5 in the cell, or 4.0 a nm²", "face": "tetragonal MoSi₂(112)", "about": "Part of a network of reactions for the thermal atomic layer deposition of MoSi2 on itself. The slab was cut from the crystal at rev-vdW-DF2's lattice (a = 3.215, c = 7.867 Å), and is 8.3 Å thick, with its lowest 57% of atoms held and Si outermost. In rev-vdW-DF2 it had the lowest surface energy of 19 endings of 9 low-index faces that aren't polar, each in its smallest cell, at chemical potentials midway between those of the film's equilibria with its two neighbouring solids. In rev-vdW-DF2's tests of this slab with Cl, CO and an adatom, a finer k-mesh than the energies' moved an energy of adsorption by up to 0.02 eV (1.8%), a wider cell (where the site was the same) by 0.03 eV (2.3%), and more held layers by 0.09 eV (7.4%), where the percentages are of those energies' mean size. Its outer atoms shift off their symmetric places, in patterns that lie within 0.02 eV a cell of one another. The film is taken to be this form of the crystal, though it may grow in another, or be amorphous.", "method": "Plane-wave PAW DFT in our DFT code. rev-vdW-DF2 made the structures and vibrations, from starts that learned potentials proposed, and r²SCAN+rVV10, optB88-vdW and RPBE are single points on those structures. optB88-vdW is close kin to rev-vdW-DF2, so their agreement shows little. RPBE has no dispersion, so it binds large fragments too weakly, to the slab and to each other. A star marks what is adsorbed. Energies are electronic, with no zero-point energy unless they say so. PET-MAD ran with D3 dispersion. The slab is Mo24Si60, with its lowest 48 atoms held, in a cell of 1.24 nm² by 30 Å, with a dipole correction. Its k-mesh is 2×2 shifted for structures and 3×3 for energies, which are extrapolated from a Gaussian smearing of 0.2 eV. Each energy had a search for lower electronic states. rev-vdW-DF2's also tested for a magnet, and the other methods have spin only where it found one. In a bond or a structure the slab's atoms are marked (s) and the layer's (l), and z is from the slab's highest atom under the layer alone. Atoms count as bonded within 1.22 times the sum of their covalent radii plus 0.1 Å, and hollows of different stacking aren't told apart. Wavenumbers are with the slab held still, so by the reduced mass the stretch of a bond to one of its atoms is too low, by up to about half where that atom is much the lighter. The layer is held still too, so the stretch of a heavy atom's bond to one of its light atoms can be several times too low. The layer's copies are spectators, and whatever the equation names is added to them. Every structure has that same count, which stay whole on the slab but are arranged anew, and its energy is taken against the layer alone, as its own search arranged it, which needn't be the lowest way. What is added can squeeze the spectators into the rest of a small cell, which can cost more than on a wide face at this coverage. Only a metal atom that is added, bare or in a complex, may bond to spectators, and not if one of its ligands is their like. Any other bond to one counts as another species, and so as another step. Whether such a layer would form, or last at a process's temperature, isn't tested here. Each reactant and product is at its lowest found, in a cell of its own with the whole layer. But SiH3Cl* was sought by landing the free molecule, so a lower form may lie behind a barrier. A path may pass through such a form, and the values still count from the given one.", "the_layer_alone_in_rev-vdW-DF2": {"copies_by_their_bonds": {"P to 1 Si": 3, "P to 1 Mo and 1 Si": 2}}, "search": "The learned potential PET-MAD began 18 scans and 40 guesses with the bonds half made, tried tops in 112 further arrangements of the spectators, and refined the lowest.", "known_errors": ["Against 15 barriers of small molecules on Ru, Rh, Ir and NiAl, derived from measurements (three are those of functionals that match molecular beams, one of them RPBE), the mean absolute error was 0.41 eV (46% of the mean size) in rev-vdW-DF2, 0.50 (55%) in r²SCAN+rVV10, 0.35 (39%) in optB88-vdW and 0.16 (18%) in RPBE. On average rev-vdW-DF2 put the 7 from the gas 0.56 eV (77%) too low, the 5 splittings on the surface 0.29 eV (31%) too low and the 3 recombinations 0.28 eV (22%) too high. In rev-vdW-DF2, 29 differences between them of over 0.2 eV (0.87 on average) were 58% off, and 86% had the right sign. So rev-vdW-DF2 missed our pass mark (0.2 eV and 25%, with differences under 50% off and 85% right in sign). RPBE met it. Trends between faces are barely tested. No measured case had a halogen, a precursor or a large ligand, or was on Mo or a silicide.", "That check is of clean faces. Among spectators only two values were checked, water's binding among O on Ru and CO's barrier to burning among O on Rh (with 0.44 of a layer, against the measured 0.5), and the mean absolute error was 0.18 eV (20% of the mean size) in rev-vdW-DF2, 0.33 (37%) in r²SCAN+rVV10, 0.18 (21%) in optB88-vdW and 0.27 (30%) in RPBE. These are too few for a pass.", "A lower arrangement may exist. A fragment that is no step's reactant has seldom had such a start.", "Of 161 random states and tops on covered faces, a search twice as long from another seed found one lower by over 0.1 eV for 29 (18%), by 1.12 eV at most, and only a higher one for 25. It found one for 1 of the 2 that had none.", "In 14 random cases with no spin in the narrower cells, VASP's r²SCAN+rVV10 gave the saddles' heights over their two ends within 0.008 eV of this program's on average (1.0% of their mean size), and 0.04 eV at worst."], "outcome": "Its barrier is unknown, which doesn't show that the step is slow. At the top that was found, a spectator had reacted or been pushed off, or an atom of the slab had left its site. That may mean that the layer leaves it no room or reacts with it, or only that the search failed.", "reaction_energy_eV": {"covered": {"r²SCAN+rVV10": -1.67, "optB88-vdW": -1.33, "RPBE": -1.35, "signs": "agree"}, "clean": {"rev-vdW-DF2": -1.19, "r²SCAN+rVV10": -1.32, "optB88-vdW": -1.19, "RPBE": -1.22}}, "doubts": ["Some of these results are doubtful; see the notes after them."], "notes_on_the_results": {"doubts": ["In rev-vdW-DF2 2 of 5 starts of SiH3Cl* didn't stay as they were. The lowest of those bonded to a spectator, or changed or pushed off one, 0.18 eV above the given state.", "Cl*, with the layer, moves an atom of the slab by about 1.34 Å, so it doesn't simply lie on the face as that was cut.", "In rev-vdW-DF2 3 of 5 starts of Cl* didn't stay as they were. The lowest of those bonded to a spectator, or changed or pushed off one, 0.13 eV above the given state.", "SiH3*, with the layer, moves an atom of the slab by about 1.31 Å, so it doesn't simply lie on the face as that was cut.", "In rev-vdW-DF2 2 of 5 starts of SiH3* didn't stay as they were. The lowest of those bonded to a spectator, or changed or pushed off one, 0.05 eV below the given state, which may be short-lived."]}, "run_times": ["a search for a fragment's layers with the learned potential PET-MAD (112 atoms): 2,084 s on 16 vCPUs (AMD EPYC).", "anneals by molecular dynamics, and relaxations with a learned potential, and not DFT (104 atoms): 115 s on one shared H100.", "relaxations with a learned potential, and not DFT (104 atoms): 2 s on one shared H100.", "rev-vdW-DF2 relaxation of a slab in our DFT code, 4 runs (104 atoms): 227 to 426 s each on 16 vCPUs (AMD EPYC).", "rev-vdW-DF2 single point on a slab in our DFT code, with a search for lower electronic states, 4 runs (104 to 109 atoms): 51 to 736 s each on 16 vCPUs (AMD EPYC, Intel Xeon).", "a search for a fragment's poses with the learned potential PET-MAD (89 atoms): 198 s on 16 vCPUs (AMD EPYC).", "a search for a step's saddles with the learned potential PET-MAD, 2 runs (89 to 109 atoms): 928 to 2,123 s each on 16 vCPUs (AMD EPYC, Intel Xeon).", "a search for a fragment's poses among spectators with the learned potential PET-MAD (109 atoms): 511 s on 16 vCPUs (AMD EPYC).", "rev-vdW-DF2 search for a saddle and its ends in our DFT code, with the learned potential PET-MAD choosing the steps (109 atoms): 1,272 s on 16 vCPUs (AMD EPYC).", "r²SCAN+rVV10 single point on a slab in our DFT code, with a search for lower electronic states, 2 runs (104 to 109 atoms): 149 to 345 s each on 16 vCPUs (AMD EPYC, Intel Xeon).", "optB88-vdW single point on a slab in our DFT code, with a search for lower electronic states, 2 runs (104 to 109 atoms): 58 to 102 s each on 16 vCPUs (AMD EPYC, Intel Xeon).", "RPBE single point on a slab in our DFT code, with a search for lower electronic states, 2 runs (104 to 109 atoms): 38 to 65 s each on 16 vCPUs (AMD EPYC, Intel Xeon).", "rev-vdW-DF2 force constants of an adsorbate by finite differences in our DFT code (109 atoms): 464 s on 16 vCPUs (AMD EPYC)."]}